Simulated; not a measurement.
{"formula": "C15H14BrNO", "space_group": "P-1", "property": "spin–orbit splittings at the band edges", "method": {"name": "r²SCAN with spin–orbit coupling", "program": "dft", "known_error": "In our tests on 11 semiconductors with no atom heavier than tellurium, r²SCAN's split-off energies were typically 5% under the measured ones (in Carrier and Wei, arXiv:cond-mat/0403409), while its gaps are usually too narrow, and its spin splittings have had only one test against measurement (Sakano et al., arXiv:1205.3005)."}, "notes": ["The bands, and so the gap, were made self-consistent with spin–orbit coupling, with no atom moved.", "The crystal has an inversion, which with time reversal keeps every level twofold, so no band's spins are split.", "Coordinates of k are in the reciprocal axes of the conventional cell.", "The remaining notes are on the crystal's structure and ground state.", "In a crystal of molecules, the gap in r²SCAN+rVV10 was typically 35 to 45% narrower than by G₀W₀ in our tests."], "values": {"r²SCAN_gap_without_the_coupling_eV": 3.66, "r²SCAN_gap_with_the_coupling_eV": 3.65, "valence_top_at": "zone-boundary point k = (0, 0, 0.5)", "conduction_bottom_at": "near k = (0.46, 0.54, 0.38)", "valence_spin_splitting_meV": 0, "valence_spin_splitting_coefficient_α_eV_Å": 0, "conduction_spin_splitting_meV": 0, "conduction_spin_splitting_coefficient_α_eV_Å": 0}, "structure": {"cell": {"a": 6.239, "b": 10.245, "c": 10.631, "alpha": 66.91, "beta": 78.52, "gamma": 86.19}, "sites": [["C", "2i", 0.032, 0.1117, 0.3114], ["C", "2i", 0.0316, -0.0104, 0.1592], ["C", "2i", 0.07, 0.9822, 0.7251], ["C", "2i", 0.2307, 0.1762, 0.2329], ["C", "2i", 0.1974, 0.4588, 0.3533], ["C", "2i", 0.2189, 0.2974, 0.6025], ["C", "2i", 0.2306, 0.0539, 0.0808], ["C", "2i", 0.289, 0.0484, 0.6413], ["C", "2i", 0.3311, 0.1474, 0.1174], ["C", "2i", 0.2964, 0.5261, 0.2146], ["C", "2i", 0.319, 0.3719, 0.4507], ["C", "2i", 0.363, 0.5837, 0.7348], ["C", "2i", 0.4342, 0.7947, 0.3588], ["C", "2i", 0.4592, 0.6496, 0.5945], ["C", "2i", 0.4838, 0.4941, 0.8304], ["H", "2i", 0.0446, 0.0849, 0.868], ["H", "2i", 0.024, 0.4701, 0.387], ["H", "2i", 0.0458, 0.865, 0.599], ["H", "2i", 0.0482, 0.2686, 0.6149], ["H", "2i", 0.2209, 0.3671, 0.6584], ["H", "2i", 0.1928, 0.6037, 0.7684], ["H", "2i", 0.3088, 0.2482, 0.2625], ["H", "2i", 0.3079, 0.03, -0.0085], ["H", "2i", 0.2912, 0.0747, 0.53], ["H", "2i", 0.3381, 0.8877, 0.3136], ["H", "2i", 0.4064, 0.4424, 0.9386], ["H", "2i", 0.4173, 0.9699, 0.6703], ["H", "2i", 0.4133, 0.7134, 0.3193], ["H", "2i", 0.4882, 0.1955, 0.0582], ["O", "2i", 0.332, 0.737, 0.5075], ["N", "2i", 0.3416, 0.1705, 0.6682], ["Br", "2i", 0.1263, 0.6447, 0.0831]], "relaxed_in": "r²SCAN+rVV10", "starting_structure": "a measured one from the Crystallography Open Database"}, "ground_state": {"method": "r²SCAN+rVV10", "program": "dft", "energy_above_hull_meV_per_atom": 234, "magnetic_order": "none"}, "notes_on_the_results": {"notes": ["Without the coupling, neither edge is a threefold level that lies clear of the other bands, so no split-off energy is given.", "The remaining notes are on the crystal's structure and ground state.", "Its volume ends 8% smaller than in the measured structure from which it began. The calculation leaves out thermal and zero-point expansion."]}, "run_times": {"this_property": ["r²SCAN single point, 2 runs (64 atoms): 10 s (16 k-points) and 11 s (72 k-points) on 16 vCPUs.", "r²SCAN single point with band energies, 3 runs (64 atoms, 16 k-points): from 8 s (bands at 30 k-points) to 26 s (bands at 45 k-points) on 16 vCPUs, summing to 51 s.", "r²SCAN+SOC single point with band energies (64 atoms, 16 k-points, with a search for the band edges over many further k-points): 84 s on 16 vCPUs (Intel Xeon).", "Together these used 42 vCPU-minutes."]}}